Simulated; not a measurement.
{"formula": "La2YCoIn", "space_group": "P4/mmm", "property": "optical response and colour of a metal", "method": {"name": "r²SCAN", "program": "dft", "known_error": "In our tests on 21 metals, its reflectance near 633 nm missed the measured one by 4 percentage points in the median, but by 19 to 28 in copper, TiN and AuAl₂, and in an earlier test by 38 in VN."}, "notes": ["The spectrum is that of independent particles, without local fields or spin–orbit coupling. The free electrons' damping isn't calculated, but taken as 0.1 eV. The transitions between bands are smeared by 0.1 eV, and their lifetimes, which would smooth peaks and dips, are left out.", "A reflectance is a flat surface's at normal incidence, and the colour is that of its mirror reflection in daylight. They and ε are means over polarisations. The film is free-standing and has that mean ε, and the sunlight is AM1.5G. The sphere is far smaller than the wavelength, and a value for a range is a mean over photon energy. The dip is the lowest clear local minimum from 390 to 750 nm, and its place is only rough.", "r²SCAN misplaces the f levels of La, so the transitions from or to them are unreliable.", "The lowest plasmon is taken as the first energy at which ε₁ rises through zero with an ε₂ under 2, or under 5 if that zero is sharp. The strongest peak of energy loss can lie far higher. Over 8 eV ε₁ often grazes zero, so the plasmon can be many eV wide, and another zero could have counted. Its energy hasn't been tested against measurement.", "The remaining notes are on the crystal's structure and ground state.", "r²SCAN puts the magnetic metals Cr, Fe and Co too low in energy beside many of their compounds, so one that has been made can seem unstable, most of all where that element is among its competing phases."], "values": {"unscreened_plasma_energy_of_free_electrons_eV": 3.7, "least_unscreened_plasma_energy_over_polarisations_eV": 2.78, "polarisation_of_plasmon_and_onset": "across c", "lowest_plasmon_eV": 11.32, "interband_onset_eV": null, "reflectance_percent": {"450 nm": 51, "550 nm": 47, "633 nm": 50, "650 nm": 49}, "permittivity_at_633_nm": {"ε1": 0.58, "ε2": 16}, "dip_in_reflectance": {"wavelength_nm": 560, "reflectance_percent": 47}, "interband_ε2": {"0.5 eV": 66, "0.75 eV": 53, "1 eV": 42, "1.25 eV": 26, "1.5 eV": 13, "2 eV": 16, "3 eV": 12, "5 eV": 7.5}, "colour_CIELAB": {"L*": 75, "a*": 1, "b*": -3, "C*": 3}, "sunlight_absorbed_by_an_opaque_piece_percent": 43, "daylight_through_a_10_nm_film_percent": 28, "width_of_hyperbolic_range_eV": 0.0, "absorption_of_a_small_sphere_in_water_um2_per_um3": {"400 to 700 nm": 17, "700 to 1350 nm": 7.1}, "mean_interband_ε2_from_800_to_2500_nm": 38}, "structure": {"cell": {"a": 5.104, "c": 5.518}, "sites": [["La", "2e", 0, 0.5, 0.5], ["Y", "1a", 0, 0, 0], ["Co", "1b", 0, 0, 0.5], ["In", "1c", 0.5, 0.5, 0]], "relaxed_in": "r²SCAN", "starting_structure": "a calculated one from the Alexandria database"}, "ground_state": {"method": "r²SCAN", "program": "dft", "energy_above_hull_meV_per_atom": 81, "magnetic_order": "none"}, "notes_on_the_results": {"notes": ["The free electrons' plasma energy is 3.70 eV (4.1 across c and 2.8 along c). The plasmon is given for light polarised across c, where the crystal conducts best. That polarisation's ε₁ first rises through zero at 1.70 eV, but with an ε₂ of 14 that is too damped to count as a plasmon. The lowest zero that is sharp, or has little loss, is the plasmon at 11.32 eV.", "Up to 8 eV, the mean ε₂ of the transitions between bands has a local peak of 16 at 2.4 eV. For light polarised across c, the ε₂ of the transitions between bands is already over 1 at 0.3 eV, the lowest energy that is looked at, so no onset is given. A clear window, in which it stays under 1 just above the plasmon, is looked for only where the plasmon lies under 5 eV.", "At 633 nm, by axis, ε is 1.4 + 18i across c and −1.1 + 13i along c. Depending on the polarisation, it reflects 51% across c and 48% along c, a contrast of 3 points.", "The absorption of a small sphere of it in water has no strong, clear peak between 0.5 and 5 eV, but rises to 68 μm² per μm³ by 5 eV. The sphere's plasmon needs ε₁ near −3.5 and a small ε₂.", "From 2.07 eV to 3.21 eV, ε₁ is negative for one polarisation and positive for another, and that is the widest of several such stretches. But to count as hyperbolic it has to be larger in size than ε₂ in both, and no such range is 0.05 eV wide. Within that stretch it comes nearest at 2.55 eV, where ε is −2.5 + 17i across c and 2.0 + 14i along c."]}, "run_times": {"this_property": ["r²SCAN single point with independent-particle optics (5 atoms, 400 k-points, 100-point k-mesh for the optics, 107 bands, k·p interpolation between the k-points): 37 s on 4 vCPUs (AMD EPYC)."]}}